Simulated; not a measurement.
{"formula": "CaZnGe2O6", "space_group": "C2/c", "property": "point defect", "of": {"defect": "Al on Zn's site"}, "method": {"name": "r²SCAN supercell at one k-point, searched from several starting structures in PBEsol, relaxed in VASP, given its energies by single points in our DFT code, corrected for its size, and set against HSE06's band edges", "program": "VASP 6.6.1 for the supercells' structures, with our DFT code for their energies, our DFT code for the band edges and the permittivity, and pydefect 0.10.1 for the correction", "known_error": "Twenty donors' levels were 0.15 eV from measured ones on average, but the seven deeper than 0.1 eV were 0.4 off and the worst 1.4; formation energies were 0.5 eV off for Schottky and Frenkel pairs, nearly all in halides, and a like calculation of neutral oxygen vacancies was 0.8 eV off. All those tests but the oxygen vacancies' had VASP's energies for the supercells, and not our DFT code's. The cells weren't relaxed again in our DFT code, which would usually change the energies only slightly."}, "notes": ["Charges from +1 to −1 were calculated, in a supercell of 80 atoms whose images lie 10.2 Å apart. There, at one mean-value k-point, away from Γ, VASP relaxed eleven defect structures with PBEsol, and then, with r²SCAN, the best at each charge that the defect held. A relaxation stops, often at its first step in the second functional, once it is predicted to gain under 4 meV more in the first or 8 meV in the second, and that gain is counted. One that runs out of steps may have up to 50 meV left. The size correction (after Kumagai and Oba) uses a static permittivity of 9.9 to 10.4 by axis.", "The remaining notes are on the crystal's structure and ground state.", "The gap in r²SCAN is typically 20 to 30% too narrow, by our tests."], "caution": "Some of these results are doubtful; see the notes after them.", "values": {"host_band_gap_eV": 4.5, "stable_charges": [1], "further_charges_may_be_stable": true, "transition_levels": [], "formation_energy_with_fermi_level_at_valence_band_top_eV": {"+1": -2.63}, "formation_energy_with_fermi_level_in_mid_gap_eV": -0.38, "growth_for_these_energies": {"favours_the_defect": "most", "chemical_potentials_from_elements_at_0_K_eV": {"Al": -4.6, "Zn": -0.54}, "in_equilibrium_with": ["the phases into which the crystal would decompose, in its place", "elemental Ge", "solid CaGe₂O₅ from the Materials Project", "solid CaGeO₃ from the Materials Project", "solid Zn₂GeO₄ from Alexandria", "solid Ca₃Al₂Ge₃O₁₂ from the Materials Project"]}}, "structure": {"cell": {"a": 10.173, "b": 8.958, "c": 5.434, "beta": 105.26}, "sites": [["Ca", "4e", 0, 0.1956, 0.25], ["Zn", "4e", 0, 0.5916, 0.25], ["Ge", "8f", 0.2157, 0.0986, 0.7732], ["O", "8f", 0.1085, 0.4076, 0.1343], ["O", "8f", 0.1372, 0.2631, 0.6564], ["O", "8f", 0.1413, 0.0294, 0.0153]], "relaxed_in": "r²SCAN", "starting_structure": "a measured one from the Crystallography Open Database"}, "ground_state": {"method": "r²SCAN", "program": "our DFT code", "energy_above_hull_meV_per_atom": 10, "magnetic_order": "none"}, "notes_on_the_results": {"notes": ["Aligned by the mean electrostatic potential, HSE06's valence-band top lies 0.88 eV below r²SCAN's, and its conduction-band bottom 0.34 eV above r²SCAN's, whose gap is 3.28 eV with the supercell's settings. Unless it is said below, a deep level stays put while those edges move, so its depth changes by that edge's shift.", "The formation energies and levels are from single points in our DFT code with r²SCAN, at the same k-point, on the structures that VASP relaxed: the perfect cell's and the defect's at charges of +1 and −1, and also as the trapped electron distorts it. The elements' energies are our DFT code's too, as the chemical potentials are. The structures, the spins and the orbitals that decide which states count are VASP's. So are r²SCAN's own gap and band edges above.", "At a charge of +1, it has 6 O at 1.90 to 1.99 Å, where Zn had 6 O at 2.07 to 2.17 Å. At a charge of −1, it has 6 O at 1.83 to 2.02 Å, where Zn had 6 O at 2.07 to 2.17 Å.", "These energies put the crystal 10 meV per atom above its competing phases of other formulas, which is within the functional's error, so it is taken as level with them, which narrows the chemical potentials' range or fixes them.", "At a charge of −1 the extra electrons spread widely from each of the search's usual starting structures that settled in PBEsol, whose conduction band lies too low. So four distorted starting structures were relaxed again at a k-point where that band lies 0.84 eV higher. The lowest structure that kept those electrons localised was relaxed in r²SCAN at the usual k-point, and kept them there too.", "At a charge of −1, but for the move of the conduction-band bottom to HSE06's, electrons are bound hardly more deeply than in the perfect crystal, if at all, and may lie on the host. So that charge isn't counted. Whether a charge more negative than +1 is stable isn't known, since that turns on an energy that this method can't give.", "These numbers aren't settled, and are only for information. With the Fermi level at the valence-band top, the formation energy came out at 6.14 eV at a charge of −1. Counted from the valence-band top, the runs put the level (+1/−1) at 4.39 eV.", "O₂ is taken as no richer than at 1000 K and 1 bar, and all else is at 0 K. With the Fermi level less than 2.63 eV above the valence-band top its energy is below zero, so it would form until it had pushed the Fermi level back.", "Only the nearest neighbours are listed, so longer bonds may be left out. HSE06 often makes so wide a gap too narrow, by a few tenths of an eV or, in the widest, by over 2 eV, so levels may lie further from one edge or both than is given, and one just inside the true gap may be missed. The edges' error also passes into the formation energies of charged states, and of those with a shallow or localised carrier."]}, "run_times": {"this_property": ["Our DFT code, r²SCAN single point, 5 runs: from 20 s (20 atoms, 45 k-points) to 76 s (80 atoms, 1 k-point, charged cell) on 4 vCPUs (Intel Xeon), summing to 4.6 min.", "Our DFT code, HSE06 single point with band energies (20 atoms, 30 k-points, bands at 1 k-point): 74 s on 16 vCPUs (Intel Xeon).", "Our DFT code, r²SCAN single point with band energies (20 atoms, 90 k-points, bands at 4 k-points): 11 s on 4 vCPUs (AMD EPYC).", "Our DFT code, r²SCAN DFPT Γ-point phonons, permittivity and Born charges with their ground state (20 atoms, 45 k-points, further k-points of its own for the field's response): 44 s on 16 vCPUs (AMD EPYC).", "pydefect, finite-size charge corrections, 19 runs: 2 to 3 s each on 4 vCPUs, summing to 45 s.", "Our DFT code, r²SCAN single point with band energies (20 atoms, 90 k-points, bands at 14 k-points): 25 s on 4 vCPUs (Intel Xeon).", "Its runs, timed or not, include those on the perfect crystal, and any on an element, but not those behind its hull of competing phases."]}}